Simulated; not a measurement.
{"formula": "AgBSe2", "space_group": "C2/m", "property": "band gap under pressure", "method": {"name": "r²SCAN+rVV10, from cells of slightly less and more volume with the shape and atoms relaxed, at 0 K", "program": "dft", "known_error": "In our tests of r²SCAN on nine mostly stiff crystals without moments, the gap's dE/d ln V was on average 1.0 eV from the measured one and its dE/dP 7 meV per GPa, though a soft crystal's error per GPa can be many times that."}, "notes": ["Its molecules, chains or layers are only weakly bound to one another, so the modulus, and any slope per GPa, is rough.", "The remaining notes are on the crystal's structure and ground state.", "r²SCAN+rVV10 puts Cu's and Ag's filled d levels too high, so such a compound's gap is typically 0.6 to 1.1 eV too narrow, and can close."], "caution": "The crystal's structure or ground state is in some doubt; see the notes after the results.", "values": {"gap_slope_with_pressure_meV_per_GPa": -301, "gap_slope_with_log_volume_eV": 4.82, "least_direct_gap_slope_with_log_volume_eV": 4.13, "hydrostatic_bulk_modulus_GPa": 16.0}, "structure": {"cell": {"a": 11.867, "b": 8.044, "c": 4.133, "beta": 102.74}, "sites": [["Ag", "4e", 0.25, 0.25, 0], ["B", "4i", 0.0965, 0, 0.4394], ["Se", "4h", 0, 0.1937, 0.5], ["Se", "4i", 0.2532, 0, 0.3834]], "relaxed_in": "r²SCAN+rVV10", "starting_structure": "a calculated one from the Alexandria database"}, "ground_state": {"method": "r²SCAN+rVV10", "program": "dft", "energy_above_hull_meV_per_atom": 124, "band_gap_eV": 1.06, "magnetic_order": "none"}, "notes_on_the_results": {"notes": ["With 2% less and more volume (steps of 0.02 in ln V), and the shape and atoms relaxed, the pressure changes by +0.34 and −0.30 GPa, which is a bulk modulus of 16.0 GPa. Each 1% of volume changes a by 0.23%, b by 0.24% and c by 0.36%, and the angles too.", "The r²SCAN+rVV10 gap changes by −96 meV when squeezed and by +97 meV when stretched, so dE/d ln V is 4.82 eV and dE/dP is −301.4 meV per GPa.", "The least direct gap changes by −83 meV when squeezed and by +82 meV when stretched, so its dE/d ln V is 4.13 eV and its dE/dP is −258.2 meV per GPa.", "The remaining notes are on the crystal's structure and ground state.", "The crystal's relaxation began in space group P1 with 8 atoms in the primitive cell, and ended within 0.03 Å of the higher symmetry of space group C2/m.", "Another structure of this formula, one built by analogy with a form of CuBSe₂, in space group I-42d, lies 78 meV per atom below the crystal."]}, "run_times": {"this_property": ["r²SCAN+rVV10 relaxation in a fixed cell, 11 runs (8 atoms, 225 k-points): from 19 s (1 step) to 45 s (6 steps) on 16 vCPUs (AMD EPYC), summing to 5.5 min.", "r²SCAN+rVV10 single point with band energies (8 atoms, 128 k-points, bands at 53 k-points): 8 s on 16 vCPUs (AMD EPYC).", "r²SCAN+rVV10 single point with band energies, 2 runs (8 atoms, 54 k-points, bands at 53 k-points): 16 to 20 s each on 4 vCPUs (AMD EPYC).", "Together these used 92 vCPU-minutes."]}}